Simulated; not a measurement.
{"formula": "Sr2YBiO6", "space_group": "P2_1/c", "property": "relaxed structure and formation energy", "method": {"name": "r²SCAN", "program": "dft", "known_error": "On oxides and halides in our tests, it missed measured formation enthalpies by 0.07 eV per atom and volumes by 1% on average. Its competing phases and elements may have used one too. Put on one zero, their energies agreed within 0.13 meV per atom in nine of ten, but about one magnetic run in fifty ended in another state."}, "notes": ["A learned potential took the relaxation's first steps, and DFT finished it. No distortion of lower symmetry was looked for, except any that an order of spins or orbitals brings, so the crystal may be unstable against one.", "The values with spin–orbit coupling rest on a further run, with no atom moved. All the others leave it out. In our tests on four compounds of Pb, formation energies lay 0.12 eV per atom below measured enthalpies on average without the coupling, and 0.03 below with it.", "The hull is built from a list of measured and predicted phases of these elements, in the same method. Most of those were relaxed by a learned potential and then loosely by DFT, which in a few left the potential's cell as it was.", "In our tests the cohesive energies of 22 transition metals missed by 0.4 eV per atom on average, and a compound carries its elements' errors in proportion.", "Without spin–orbit coupling, which lowers free atoms of Tl, Pb, Bi and Po, the cohesive energy is too high.", "A label such as O1 counts that element's sites, in the structure's order.", "The gap in r²SCAN is typically 20 to 30% too narrow, by our tests."], "caution": "Some of these results are doubtful; see the notes after them.", "values": {"formation_energy_eV_per_atom": -2.67, "energy_above_hull_meV_per_atom": 0, "cohesive_energy_eV_per_atom": 5.37, "band_gap_eV": 2.8, "gap_is_direct": false, "least_direct_gap_eV": 2.95, "density_g_per_cm3": 6.37, "volume_Å3_per_atom": 14.85, "magnetic_order": "none", "formation_energy_with_spin_orbit_eV_per_atom": -2.623, "band_gap_with_spin_orbit_eV": 2.83, "least_direct_gap_with_spin_orbit_eV": 2.99, "dimensions_of_bonding": 3, "is_polar": false, "nearest_neighbours_Å": {"Bi–O": 2.1, "Y–O": 2.24, "Sr–O": 2.52}, "neighbours": {"Sr": "8 O at 2.52 to 2.98 Å [2 more O at 3.45 to 3.50 Å]", "Y": "6 O at 2.24 Å [YO₆ octahedron]", "Bi": "6 O (2 at 2.10 and 4 at 2.11 Å) [BiO₆ octahedron]", "O1": "1 Bi at 2.11 Å, 1 Y at 2.24 Å and 2 Sr at 2.52 and 2.63 Å", "O2": "1 Bi at 2.10 Å, 1 Y at 2.24 Å and 3 Sr (1 at 2.54, 1 at 2.81 and 1 at 2.98 Å)", "O3": "1 Bi at 2.11 Å, 1 Y at 2.24 Å and 3 Sr (1 at 2.54, 1 at 2.81 and 1 at 2.98 Å)"}, "shortest_distances_of_other_pairs_Å": {"Sr–Y": 3.46, "Sr–Bi": 3.46}, "lowest_mixture_of_other_formulas": [{"formula": "Sr4Bi2O9", "space_group": "P2_1/c", "share_of_atoms": 0.75, "formation_energy_eV_per_atom": -2.206, "structure_is_by_analogy": true}, {"formula": "Y2O3", "space_group": "Ia-3", "share_of_atoms": 0.25, "formation_energy_eV_per_atom": -3.871, "structure_is_from": "the Materials Project"}], "energy_above_that_mixture_meV_per_atom": -48}, "structure": {"cell": {"a": 5.891, "b": 6.006, "c": 10.24, "beta": 124.98}, "sites": [["Sr", "4e", 0.2609, 0.0429, 0.75], ["Y", "2a", 0, 0, 0], ["Bi", "2d", 0.5, 0, 0.5], ["O", "4e", 0.1676, 0.0312, 0.2585], ["O", "4e", 0.2616, 0.7001, 0.047], ["O", "4e", 0.353, 0.2151, 0.0497]], "relaxed_in": "r²SCAN", "before_relaxation": {"source": "a calculated one from the Alexandria database", "space_group": "P2_1/c", "cell": {"a": 5.953, "b": 6.088, "c": 10.361, "beta": 124.94}, "sites": [["Sr", "4e", 0.2617, 0.0447, 0.7496], ["Y", "2a", 0, 0, 0], ["Bi", "2d", 0.5, 0, 0.5], ["O", "4e", 0.1621, 0.0349, 0.2575], ["O", "4e", 0.2613, 0.7004, 0.0492], ["O", "4e", 0.3554, 0.2132, 0.0525]]}}, "notes_on_the_results": {"notes": ["Through its 8 O, Sr shares faces with 1 Y and 1 Bi, edges with 4 Sr, 2 Y and 2 Bi, and corners with 6 Sr, 1 Y and 1 Bi. Through its 6 O, Y shares faces with 2 Sr, edges with 4 Sr, and corners with 2 Sr and 6 Bi. Through its 6 O, Bi shares faces with 2 Sr, edges with 4 Sr, and corners with 2 Sr and 6 Y.", "The formation energy is relative to fcc Sr (ferromagnetic in r²SCAN, unlike the real metal; the moments lower that metal by about 8 meV per Sr atom), hcp Y (ferromagnetic in r²SCAN, unlike the real metal; the moments lower that metal by about 40 meV per Y atom), rhombohedral Bi and O₂ molecules.", "Learned potentials relaxed some other structures of this formula and put them higher, and DFT didn't calculate them, so one may still be lower. The nearest are in space groups Pn-3 and Fm-3m, and are estimated to lie about 35 and 100 meV per atom higher.", "The relaxed crystal is itself among the listed phases, one built by analogy with a form of Sr₂DyBiO₆.", "No moments survive from a start with parallel spins.", "The band gap is indirect, from the zone-boundary point k = (0.5, 0, 0) to Γ. The least direct gap lies at Γ. Here k is in the reciprocal axes of the conventional cell."]}, "run_times": {"relaxation_and_ground_state": ["The learned potential PET-MAD, first guess at the structure, which DFT may not use (20 atoms): 14 s on 4 vCPUs (AMD EPYC).", "r²SCAN single point, 2 runs (20 atoms): 11 s (24 k-points) and 20 s (36 k-points, spin-polarised) on 4 vCPUs (AMD EPYC).", "r²SCAN single point (20 atoms, 140 k-points): 8 s on 16 vCPUs (AMD EPYC).", "r²SCAN relaxation (20 atoms, 36 k-points, 4 steps): 8 s on 16 vCPUs (AMD EPYC).", "r²SCAN single point with band energies, 2 runs (20 atoms, 36 k-points): 11 s (bands at 97 k-points) and 11 s (bands at 39 k-points) on 16 vCPUs (AMD EPYC).", "r²SCAN+SOC single point with band energies (20 atoms, 24 k-points, bands at 12 k-points): 15 s on 16 vCPUs (AMD EPYC).", "Together these used 17 vCPU-minutes."]}}